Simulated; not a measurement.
{"formula": "KPrTe2", "space_group": "R-3m", "property": "Bader charges", "method": {"name": "r²SCAN+rVV10, with Bader's analysis of the density", "program": "our DFT code", "known_error": "In our tests on ten compounds of lanthanides with 4f in the core, our DFT code's charge on the lanthanide was 0.03 to 0.08 e higher than VASP's, and no other element's differed by more."}, "notes": ["A Bader charge is not an oxidation state: in a salt it's usually smaller, and in an alloy it also counts how the atoms share the space.", "Our own script averages the atoms' charges, and gives any maximum of the density on a bond between two like atoms of a non-metal or metalloid to those atoms.", "The values leave out spin–orbit coupling.", "The remaining notes are on the crystal's structure and ground state.", "Pr is calculated as trivalent, with its 4f electrons held in the core, so their moment and levels are left out. Its PAW file is pslibrary's, regenerated with an added f projector that was set by agreement with VASP.", "The gap in r²SCAN+rVV10 is typically 20 to 30% too narrow, by our tests.", "With spin–orbit coupling a gap in r²SCAN+rVV10 is usually too narrow, so it needn't be nearer the real one than the gap without.", "The ground state's values with spin–orbit coupling are our DFT code's without it, plus the changes that VASP finds in r²SCAN, since our DFT code can't add it with our PAW files that hold 4f electrons in the core."], "caution": "The crystal's structure or ground state is in some doubt; see the notes after the results.", "structure": {"cell": {"a": 4.615, "c": 24.342}, "sites": [["K", "3a", 0, 0, 0], ["Pr", "3b", 0, 0, 0.5], ["Te", "6c", 0, 0, 0.2401]], "relaxed_in": "r²SCAN+rVV10", "starting_structure": "a measured one from the Crystallography Open Database"}, "values": {"mean_charges_e": {"K": 0.79, "Pr": 1.79, "Te": -1.29}, "mean_basin_volumes_Å3": {"K": 22.4, "Pr": 22.4, "Te": 52.5}}, "ground_state": {"method": "r²SCAN+rVV10", "program": "our DFT code", "energy_above_hull_meV_per_atom": 0, "magnetic_order_without_4f_moments": "none"}, "notes_on_the_results": {"notes": ["The remaining notes are on the crystal's structure and ground state.", "Learned potentials relaxed some other structures of this formula and put them higher, and DFT didn't calculate them, so one may still be lower.", "The ground state's band edges weren't searched for again with spin–orbit coupling, so its gap with that may be too wide."]}, "run_times": {"this_property": ["Our DFT code, r²SCAN+rVV10 single point with Bader charges (4 atoms, 256 k-points): 10 s on 4 vCPUs (AMD EPYC)."]}}